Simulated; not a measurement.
{"formula": "Pd8Ag", "space_group": "I4/mmm", "property": "Bader charges", "method": {"name": "r²SCAN, with Bader's analysis of the density", "program": "our DFT code", "known_error": "In our tests on over 100 crystals, our DFT code's and VASP's mean charges of an element differed by 0.01 e in the median, and by about 0.3 e at most, in perchlorates, where our DFT code's match a calculation with all the electrons."}, "notes": ["A Bader charge is not an oxidation state: in a salt it's usually smaller, and in an alloy it also counts how the atoms share the space.", "Our own script averages the atoms' charges, and gives any maximum of the density on a bond between two like atoms of a non-metal or metalloid to those atoms.", "Electrons between the atoms, as in an electride, count as an atom's unless the density has a maximum there."], "caution": "The crystal's structure or ground state is in some doubt; see the notes after the results.", "values": {"mean_charges_e": {"Pd": -0.02, "Ag": 0.15}, "mean_basin_volumes_Å3": {"Pd": 15.2, "Ag": 14.7}}, "structure": {"cell": {"a": 8.336, "c": 3.933}, "sites": [["Pd", "8h", 0.3324, 0.3324, 0], ["Pd", "8i", 0.334, 0, 0], ["Ag", "2a", 0, 0, 0]], "relaxed_in": "r²SCAN", "starting_structure": "a calculated one from the Alexandria database"}, "ground_state": {"method": "r²SCAN", "program": "our DFT code", "energy_above_hull_meV_per_atom": 13, "magnetic_order": "ferromagnetic", "kind_of_order_is_decided_in_this_method": false}, "notes_on_the_results": {"notes": ["The remaining notes are on the crystal's structure and ground state.", "The magnetic order is undecided, since the lowest states are too close to rank with confidence. DFT often gives a metal weak moments that the real one lacks, so this one's may not be real."]}, "run_times": {"this_property": ["Our DFT code, r²SCAN single point with Bader charges (9 atoms, 648 k-points, spin-polarised): 1.9 min on 4 vCPUs (AMD EPYC)."]}}